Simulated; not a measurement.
{"formula": "KGeICl2", "space_group": "P2_1/m", "property": "effective masses", "method": {"name": "r²SCAN+rVV10 without spin–orbit coupling or phonons, as the bare bands' conductivity masses, averaged over each edge's carriers at 300 K", "program": "The DFT code and BoltzTraP2 26.3.1", "known_error": "In our tests against HSE06 with spin–orbit coupling, r²SCAN's mean masses were 8% off for the electrons of 12 semiconductors and 13% off for the holes of nine, which were mostly too light."}, "notes": ["A carrier's mass is the harmonic mean over directions.", "The distance to the next band is the least at one k-point, among the states within 0.1 eV of the edge.", "Spin–orbit coupling on its heavy atoms can change the masses markedly.", "Coordinates of k are in the reciprocal axes of the conventional cell.", "The remaining notes are on the crystal's structure and ground state.", "The gap of a halide in r²SCAN+rVV10 is typically 25 to 35% too narrow, by our tests."], "structure": {"cell": {"a": 6.094, "b": 6.833, "c": 7.68, "beta": 102.69}, "sites": [["K", "2e", 0.1847, 0.25, 0.3121], ["Ge", "2e", 0.3708, 0.25, 0.8696], ["I", "2e", 0.8243, 0.25, 0.8699], ["Cl", "4f", 0.293, -0.0013, 0.6645]], "relaxed_in": "r²SCAN+rVV10", "starting_structure": "a calculated one, made by putting other elements into a structure from the Materials Project or the Crystallography Open Database and relaxing it with the learned potential PET-OMat"}, "values": {"electron_mass_mₑ": 0.33, "electron_masses_by_direction_mₑ": {"along a": 0.12, "along b": 1.8, "normal to the ab plane": 22}, "electron_density_of_states_mass_mₑ": 1.4, "effective_density_of_conduction_states_at_300_K_per_cm3": 4.2e+19, "conduction_bottom_at": "zone-boundary point k = (0.5, 0, 0)", "distance_to_the_next_conduction_band_eV": 0.24, "hole_mass_mₑ": 0.68, "hole_masses_by_direction_mₑ": {"along a": 0.24, "along b": 8.1, "normal to the ab plane": 9.4}, "hole_density_of_states_mass_mₑ": 2.4, "effective_density_of_valence_states_at_300_K_per_cm3": 9.1e+19, "valence_top_at": "zone-boundary point k = (0.5, 0, −0.5)", "distance_to_the_next_valence_band_eV": 0.02}, "ground_state": {"method": "r²SCAN+rVV10", "program": "dft", "energy_above_hull_meV_per_atom": 15, "magnetic_order": "none"}, "run_times": {"this_property": ["r²SCAN+rVV10 single point with band energies, 6 runs (10 atoms, 36 k-points): from 7 s (bands at 142 k-points) to 23 s (bands at 260 k-points) on 16 vCPUs, summing to 90 s.", "r²SCAN+rVV10 single point with band energies (10 atoms, 36 k-points, bands at 1 k-point): 17 s on 4 vCPUs (Intel Xeon).", "BoltzTraP2, band interpolation and Boltzmann transport (10 atoms, 4 bands, 696 irreducible k-points): 19 s on 4 vCPUs (AMD EPYC).", "Together these used 26 vCPU-minutes."]}}